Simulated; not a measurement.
{"series": "Crystals in P2_13 with 4 S, 4 Sb and 4 X in the primitive cell: Hall coefficients", "what_changes": "the element X, and at times its site or the structure's type", "about": "These values are gathered from the members' own records, and the series may have further members that aren't given here. A pair of members is compared in the methods that have both. The methods disagree on it if two put it in opposite orders, each by more than any stated margin, and it's otherwise too close to tell if one is within that margin. Signs are counted likewise. A percentage is null where the mean size is within the margin. Agreement between methods doesn't show that they're right.", "quantities": [{"quantity": "the mean weak-field Hall coefficient at 295 K, for equal mean free paths, in 1e-10 m³/C", "methods_and_checks": ["Plane-wave PAW DFT, on perfect crystals at zero pressure, some of which may really be disordered, or stable only at another pressure or temperature. The main method is r²SCAN. Every method takes the main one's 0 K lattice. The transport is semiclassical, and the scattering isn't calculated: all states are assumed to have equal paths. The mean is a third of the Hall tensor's trace, and is negative for electrons. Our Hall coefficients missed their lab check, which was fixed beforehand for equal paths. In 15 nonmagnetic compounds at room temperature, two of them silicides and none an aluminide, the main method's differed from the measured ones by a median 59%, with one sign wrong, and 5 of 14 elements' signs were wrong too. For equal times the compounds' differed by 57%, with no sign wrong. With the phonons' own scattering they differed by 39%, with no sign wrong, in the 14 that gave a value. Most of the measurements are of films or were read off figures, and three doubtful ones were left out. Other studies of three of our worst misses, which we looked for only afterwards, differ from those used by up to tenfold and lie nearer to ours, so these figures may overstate our errors up to twofold."], "members": [{"member": "NiSbS (P2_13)", "note": "In HSE06 the program warned of a possible lower state, with a gap or unpaired spins, though true metals can get that warning too. None was searched for. The mean Hall coefficient's sign depends on the scattering: r²SCAN's for equal paths is the opposite of that for equal times, and so may be wrong. At 0 K, finer settings move r²SCAN's Hall tensor for equal paths by over 5% of its largest component. In r²SCAN its bands' parts of the mean Hall coefficient for equal paths nearly cancel, so unequal scattering could change even its sign.", "r²SCAN": 4.86, "PBEsol": 4.78, "LAK": 4.92, "HSE06": 6.39, "r²SCAN with spin–orbit coupling": 4.29}, {"member": "PdSbS (P2_13)", "note": "The mean Hall coefficient's sign depends on the scattering: r²SCAN's for equal paths is the opposite of that for equal times, and so may be wrong.", "r²SCAN": 8.06, "PBEsol": 6.93, "LAK": 9.68, "HSE06": 10.0, "r²SCAN with spin–orbit coupling": 7.62}, {"member": "PtSbS (P2_13)", "note": "In HSE06 the program warned of a possible lower state, with a gap or unpaired spins, though true metals can get that warning too. None was searched for. The mean Hall coefficient's sign depends on the scattering: r²SCAN's for equal paths is the opposite of that for equal times, and so may be wrong.", "r²SCAN": 4.55, "PBEsol": 3.57, "LAK": 6.31, "HSE06": 6.79, "r²SCAN with spin–orbit coupling": 3.96}], "agreement": {"margin": 0.05, "all methods": {"on_each_member's_sign": {"agree": 3, "disagree": 0}, "on_each_pair's_order": {"agree": 2, "disagree": 1}}, "PBEsol against r²SCAN": {"on_each_member's_sign": {"agree": 3, "disagree": 0}, "on_each_pair's_order": {"agree": 3, "disagree": 0}, "mean_difference": -0.73, "mean_absolute_difference_as_percent_of_the_mean_size": 12.5, "mean_absolute_difference_in_changes_between_members_as_percent_of_their_mean_size": 29.9}, "LAK against r²SCAN": {"on_each_member's_sign": {"agree": 3, "disagree": 0}, "on_each_pair's_order": {"agree": 2, "disagree": 1}, "mean_difference": 1.15, "mean_absolute_difference_as_percent_of_the_mean_size": 19.7, "mean_absolute_difference_in_changes_between_members_as_percent_of_their_mean_size": 48.4}, "HSE06 against r²SCAN": {"on_each_member's_sign": {"agree": 3, "disagree": 0}, "on_each_pair's_order": {"agree": 2, "disagree": 1}, "mean_difference": 1.9, "mean_absolute_difference_as_percent_of_the_mean_size": 32.7, "mean_absolute_difference_in_changes_between_members_as_percent_of_their_mean_size": 20.2}, "r²SCAN with spin–orbit coupling against r²SCAN": {"on_each_member's_sign": {"agree": 3, "disagree": 0}, "on_each_pair's_order": {"agree": 3, "disagree": 0}, "mean_difference": -0.533, "mean_absolute_difference_as_percent_of_the_mean_size": 9.2, "mean_absolute_difference_in_changes_between_members_as_percent_of_their_mean_size": 4.3}}}, {"quantity": "the mean weak-field Hall coefficient at 295 K, for equal relaxation times, in 1e-10 m³/C", "methods_and_checks": ["Plane-wave PAW DFT, on perfect crystals at zero pressure, some of which may really be disordered, or stable only at another pressure or temperature. The main method is r²SCAN. Every method takes the main one's 0 K lattice. The transport is semiclassical, and the scattering isn't calculated: all states are assumed to have equal times. The mean is a third of the Hall tensor's trace, and is negative for electrons. Our Hall coefficients missed their lab check, which was fixed beforehand for equal paths. In 15 nonmagnetic compounds at room temperature, two of them silicides and none an aluminide, the main method's differed from the measured ones by a median 59%, with one sign wrong, and 5 of 14 elements' signs were wrong too. For equal times the compounds' differed by 57%, with no sign wrong. With the phonons' own scattering they differed by 39%, with no sign wrong, in the 14 that gave a value. Most of the measurements are of films or were read off figures, and three doubtful ones were left out. Other studies of three of our worst misses, which we looked for only afterwards, differ from those used by up to tenfold and lie nearer to ours, so these figures may overstate our errors up to twofold."], "members": [{"member": "NiSbS (P2_13)", "note": "In HSE06 the program warned of a possible lower state, with a gap or unpaired spins, though true metals can get that warning too. None was searched for. The mean Hall coefficient's sign depends on the scattering: r²SCAN's for equal paths is the opposite of that for equal times, and so may be wrong. At 0 K, finer settings move r²SCAN's Hall tensor for equal paths by over 5% of its largest component. In r²SCAN its bands' parts of the mean Hall coefficient for equal paths nearly cancel, so unequal scattering could change even its sign.", "r²SCAN": -9.32, "PBEsol": -8.27, "LAK": -9.9, "HSE06": -9.74, "r²SCAN with spin–orbit coupling": -9.57}, {"member": "PdSbS (P2_13)", "note": "The mean Hall coefficient's sign depends on the scattering: r²SCAN's for equal paths is the opposite of that for equal times, and so may be wrong.", "r²SCAN": -10.7, "PBEsol": -9.46, "LAK": -9.9, "HSE06": -9.66, "r²SCAN with spin–orbit coupling": -11.5}, {"member": "PtSbS (P2_13)", "note": "In HSE06 the program warned of a possible lower state, with a gap or unpaired spins, though true metals can get that warning too. None was searched for. The mean Hall coefficient's sign depends on the scattering: r²SCAN's for equal paths is the opposite of that for equal times, and so may be wrong.", "r²SCAN": -9.61, "PBEsol": -8.0, "LAK": -11.3, "HSE06": -10.2, "r²SCAN with spin–orbit coupling": -9.22}], "agreement": {"margin": 0.05, "all methods": {"on_each_member's_sign": {"agree": 3, "disagree": 0}, "on_each_pair's_order": {"agree": 0, "disagree": 3}}, "PBEsol against r²SCAN": {"on_each_member's_sign": {"agree": 3, "disagree": 0}, "on_each_pair's_order": {"agree": 2, "disagree": 1}, "mean_difference": 1.3, "mean_absolute_difference_as_percent_of_the_mean_size": 13.2, "mean_absolute_difference_in_changes_between_members_as_percent_of_their_mean_size": 40.6}, "LAK against r²SCAN": {"on_each_member's_sign": {"agree": 3, "disagree": 0}, "on_each_pair's_order": {"agree": 1, "disagree": 1, "too_close_to_tell": 1}, "mean_difference": -0.49, "mean_absolute_difference_as_percent_of_the_mean_size": 10.4, "mean_absolute_difference_in_changes_between_members_as_percent_of_their_mean_size": 180.4}, "HSE06 against r²SCAN": {"on_each_member's_sign": {"agree": 3, "disagree": 0}, "on_each_pair's_order": {"agree": 1, "disagree": 2}, "mean_difference": 0.01, "mean_absolute_difference_as_percent_of_the_mean_size": 6.9, "mean_absolute_difference_in_changes_between_members_as_percent_of_their_mean_size": 118.1}, "r²SCAN with spin–orbit coupling against r²SCAN": {"on_each_member's_sign": {"agree": 3, "disagree": 0}, "on_each_pair's_order": {"agree": 2, "disagree": 1}, "mean_difference": -0.22, "mean_absolute_difference_as_percent_of_the_mean_size": 4.9, "mean_absolute_difference_in_changes_between_members_as_percent_of_their_mean_size": 86.2}}}, {"quantity": "the transverse magnetoresistance at 295 K, in 10 T and for a path of 10 nm, in %", "methods_and_checks": ["Plane-wave PAW DFT, on perfect crystals at zero pressure, some of which may really be disordered, or stable only at another pressure or temperature. The main method is r²SCAN. Every method takes the main one's 0 K lattice. The transport is semiclassical, and the scattering isn't calculated: all states are assumed to have equal paths. It's a mean over three axes at right angles, and has no lab check."], "members": [{"member": "NiSbS (P2_13)", "note": "In HSE06 the program warned of a possible lower state, with a gap or unpaired spins, though true metals can get that warning too. None was searched for.", "r²SCAN": 1.2, "PBEsol": 1.3, "LAK": 0.94, "HSE06": 0.96, "r²SCAN with spin–orbit coupling": 1.5}, {"member": "PdSbS (P2_13)", "r²SCAN": 1.7, "PBEsol": 2.0, "LAK": 1.4, "HSE06": 1.5, "r²SCAN with spin–orbit coupling": 2.1}, {"member": "PtSbS (P2_13)", "note": "In HSE06 the program warned of a possible lower state, with a gap or unpaired spins, though true metals can get that warning too. None was searched for.", "r²SCAN": 1.8, "PBEsol": 1.8, "LAK": 1.6, "HSE06": 1.7, "r²SCAN with spin–orbit coupling": 2.3}], "agreement": {"margin": 0.01, "all methods": {"on_each_member's_sign": {"agree": 3, "disagree": 0}, "on_each_pair's_order": {"agree": 2, "disagree": 1}}, "PBEsol against r²SCAN": {"on_each_member's_sign": {"agree": 3, "disagree": 0}, "on_each_pair's_order": {"agree": 2, "disagree": 1}, "mean_difference": 0.133, "mean_absolute_difference_as_percent_of_the_mean_size": 8.5, "mean_absolute_difference_in_changes_between_members_as_percent_of_their_mean_size": 50.0}, "LAK against r²SCAN": {"on_each_member's_sign": {"agree": 3, "disagree": 0}, "on_each_pair's_order": {"agree": 3, "disagree": 0}, "mean_difference": -0.253, "mean_absolute_difference_as_percent_of_the_mean_size": 16.2, "mean_absolute_difference_in_changes_between_members_as_percent_of_their_mean_size": 16.7}, "HSE06 against r²SCAN": {"on_each_member's_sign": {"agree": 3, "disagree": 0}, "on_each_pair's_order": {"agree": 3, "disagree": 0}, "mean_difference": -0.18, "mean_absolute_difference_as_percent_of_the_mean_size": 11.5, "mean_absolute_difference_in_changes_between_members_as_percent_of_their_mean_size": 23.3}, "r²SCAN with spin–orbit coupling against r²SCAN": {"on_each_member's_sign": {"agree": 3, "disagree": 0}, "on_each_pair's_order": {"agree": 3, "disagree": 0}, "mean_difference": 0.4, "mean_absolute_difference_as_percent_of_the_mean_size": 25.5, "mean_absolute_difference_in_changes_between_members_as_percent_of_their_mean_size": 33.3}}}]}